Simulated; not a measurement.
{"formula": "NbB", "space_group": "Cmcm", "property": "Raman spectrum", "method": {"name": "harmonic modes at Γ, from force constants by perturbation theory in r²SCAN", "program": "The DFT code, with our own scripts for the modes and their symmetries", "known_error": "In our tests on 8 metals, half of 23 measured Raman lines were met within 2.1%, but three were 13 to 15% off."}, "notes": ["The lines' areas aren't calculated.", "The k-points can move a metal's low modes far: in our tests a denser mesh raised one by half in one metal, and made a large imaginary one real in another."], "caution": "Some of these results are doubtful; see the notes after them.", "structure": {"cell": {"a": 3.299, "b": 8.744, "c": 3.166}, "sites": [["Nb", "4c", 0, 0.1453, 0.25], ["B", "4c", 0, 0.4417, 0.25]], "relaxed_in": "r²SCAN", "starting_structure": "a measured one from the Crystallography Open Database"}, "values": {"lines_allowed_by_symmetry": 6, "strongest_line_cm-1": null, "strongest_line_percent_of_area": null, "strongest_line_efficiency_1e-9_per_cm_per_sr": null, "total_efficiency_1e-9_per_cm_per_sr": null, "lines": [{"frequency_cm-1": 225, "symmetry": "B1g", "kinetic_energy_and_motion": "Nb 99%"}, {"frequency_cm-1": 225, "symmetry": "B3g", "kinetic_energy_and_motion": "Nb 98%"}, {"frequency_cm-1": 283, "symmetry": "Ag", "kinetic_energy_and_motion": "Nb 100%"}, {"frequency_cm-1": 562, "symmetry": "Ag", "kinetic_energy_and_motion": "B 100%; stretches B–B"}, {"frequency_cm-1": 570, "symmetry": "B1g", "kinetic_energy_and_motion": "B 99%"}, {"frequency_cm-1": 603, "symmetry": "B3g", "kinetic_energy_and_motion": "B 98%; stretches B–B"}], "optical_modes_by_where_symmetry_allows_them": {"Raman": "2Ag + 2B1g + 2B3g", "infrared": "B1u + B2u + B3u"}}, "ground_state": {"method": "r²SCAN", "program": "dft", "energy_above_hull_meV_per_atom": 0, "magnetic_order": "none"}, "notes_on_the_results": {"notes": ["In r²SCAN the crystal has no gap, so any laser would be in resonance.", "A separate calculation of its harmonic spectrum, by frozen waves, found no imaginary mode at its own wavevectors."]}, "run_times": {"this_property": ["r²SCAN DFPT Γ-point phonons with their ground state (4 atoms, 4,500 k-points): 2.6 min on 16 vCPUs (Intel Xeon)."]}}